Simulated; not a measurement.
{"formula": "CuCoSnS4", "space_group": "Imma", "property": "relaxed structure and formation energy", "method": {"name": "r²SCAN", "program": "dft", "known_error": "On compounds other than oxides and halides in our tests, it missed measured formation enthalpies by 0.06 eV per atom and volumes by 1.6% on average. Its competing phases and elements may have used any of our builds. Put on one zero, their energies agreed within 0.13 meV per atom in nine of ten, but about one magnetic run in fifty ended in another state."}, "notes": ["A learned potential took the relaxation's first steps, and DFT finished it. No distortion of lower symmetry was looked for, except any that an order of spins or orbitals brings, so the crystal may be unstable against one.", "The values with spin–orbit coupling rest on a further run, with no atom moved. All the others leave it out.", "The hull is built from a list of measured and predicted phases of these elements, in the same method. Most of those were relaxed by a learned potential and then loosely by DFT, which in a few left the potential's cell as it was.", "In our tests the cohesive energies of 22 transition metals missed by 0.4 eV per atom on average, and a compound carries its elements' errors in proportion.", "A label such as S1 counts that element's sites, in the structure's order.", "Our list of phases has no other structure of this formula, so none was compared.", "r²SCAN puts Cu's and Ag's filled d levels too high, so such a compound's gap is typically 0.6 to 1.1 eV too narrow, and can close."], "caution": "Some of these results are doubtful; see the notes after them.", "structure": {"cell": {"a": 7.002, "b": 7.135, "c": 9.988}, "sites": [["Cu", "4e", 0, 0.25, 0.6321], ["Co", "4c", 0.25, 0.25, 0.25], ["Sn", "4a", 0, 0, 0], ["S", "8h", 0, 0.0318, 0.2519], ["S", "8i", 0.2454, 0.25, 0.4804]], "relaxed_in": "r²SCAN", "before_relaxation": {"source": "a calculated one from the Alexandria database", "space_group": "Imma", "cell": {"a": 7.052, "b": 7.167, "c": 10.076}, "sites": [["Cu", "4e", 0, 0.25, 0.6312], ["Co", "4c", 0.25, 0.25, 0.25], ["Sn", "4a", 0, 0, 0], ["S", "8h", 0, 0.0342, 0.2523], ["S", "8i", 0.2441, 0.25, 0.4781]]}}, "values": {"formation_energy_eV_per_atom": -0.49, "energy_above_hull_meV_per_atom": 3, "cohesive_energy_eV_per_atom": 3.88, "band_gap_eV": 0.57, "gap_is_direct": false, "least_direct_gap_eV": 0.85, "density_g_per_cm3": 4.92, "volume_Å3_per_atom": 17.82, "magnetic_order": "none", "formation_energy_with_spin_orbit_eV_per_atom": -0.488, "band_gap_with_spin_orbit_eV": 0.56, "least_direct_gap_with_spin_orbit_eV": 0.85, "dimensions_of_bonding": 3, "is_polar": false, "nearest_neighbours_Å": {"Cu–S": 2.29, "Co–S": 2.3, "Sn–S": 2.53}, "neighbours": {"Cu": "4 S (2 at 2.29 and 2 at 2.32 Å) [CuS₄ tetrahedron, angles 97 to 120°]", "Co": "6 S (2 at 2.30 and 4 at 2.34 Å) [CoS₆ octahedron, angles 83 to 97°]", "Sn": "6 S at 2.53 Å [SnS₆ octahedron, angles 82 to 98°]", "S1": "1 Cu at 2.32 Å, 2 Co at 2.34 Å and 1 Sn at 2.53 Å", "S2": "1 Cu at 2.29 Å, 1 Co at 2.30 Å and 2 Sn at 2.53 Å"}, "shortest_distances_of_other_pairs_Å": {"Co–Co": 3.5, "Co–Sn": 3.53, "Sn–Sn": 3.57}, "lowest_mixture_of_other_formulas": [{"formula": "CuCo2S4", "space_group": "Fd-3m", "share_of_atoms": 0.5, "formation_energy_eV_per_atom": -0.516, "structure_is_from": "the Materials Project"}, {"formula": "Sn2S3", "space_group": "Pnma", "share_of_atoms": 0.238, "formation_energy_eV_per_atom": -0.491, "structure_is_from": "the Materials Project"}, {"formula": "Cu3SnS4", "space_group": "I-42m", "share_of_atoms": 0.191, "formation_energy_eV_per_atom": -0.435, "structure_is_from": "Alexandria"}, {"formula": "SnS2", "space_group": "P-3m1", "share_of_atoms": 0.071, "formation_energy_eV_per_atom": -0.492, "structure_is_from": "the Materials Project"}], "energy_above_that_mixture_meV_per_atom": 3}, "notes_on_the_results": {"notes": ["With a gap as narrow as this crystal's, r²SCAN can put the wrong valley lowest, as it does in Ge.", "Through its 4 S, Cu shares corners with 6 Co and 6 Sn. Through its 6 S, Co shares edges with 2 Co and 4 Sn, and corners with 6 Cu. Through its 6 S, Sn shares edges with 4 Co and 2 Sn, and corners with 6 Cu.", "The formation energy is relative to fcc Cu, ferromagnetic fcc Co (lower in r²SCAN than its usual form), grey Sn and orthorhombic S₈.", "No lower state came from starting with parallel or opposed spins.", "The band gap is indirect, from a point near k = (0, 0, 0.17) to a point near k = (0.42, 0.52, 0.01). The least direct gap lies at Γ. Here k is in the reciprocal axes of the conventional cell."]}, "run_times": {"relaxation_and_ground_state": ["The learned potential PET-OMat, first guess at the structure, which DFT may not use (14 atoms): 13 s on 4 vCPUs (AMD EPYC).", "r²SCAN single point, 6 runs (14 atoms): from 14 s (48 k-points, light settings) to 34 s (6×6×6 k-mesh) on 4 vCPUs (AMD EPYC), summing to 2.2 min.", "r²SCAN single point, 6 runs (spin-polarised, light settings): from 15 s (14 atoms, 5×5×5 k-mesh) to 1.7 min (28 atoms, 64 k-points) on 16 vCPUs (AMD EPYC), summing to 3.7 min.", "r²SCAN relaxation, 3 runs (14 atoms): from 10 s (72 k-points, 6 steps) to 33 s (5×5×5 k-mesh, spin-polarised, 9 steps) on 16 vCPUs (AMD EPYC), summing to 73 s.", "r²SCAN single point with band energies (14 atoms, 5×5×5 k-mesh, bands at 95 k-points): 15 s on 16 vCPUs (AMD EPYC).", "r²SCAN single point with band energies, 3 runs (14 atoms, 5×5×5 k-mesh): from 20 s (bands at 11 k-points) to 29 s (bands at 26 k-points) on 4 vCPUs (AMD EPYC), summing to 73 s.", "r²SCAN+SOC single point with band energies (14 atoms, 48 k-points, bands at 12 k-points): 12 s on 16 vCPUs (AMD EPYC).", "Together these used 1.7 vCPU-hours."]}}